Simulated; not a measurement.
{"formula": "La3Ni", "space_group": "Pnma", "property": "relaxed structure and ground state", "method": {"name": "AM05", "program": "VASP 6.6.1", "in_general": "The crystal is relaxed with density functional theory in VASP, a plane-wave PAW code, using AM05, a GGA functional, with spin. DFT starts from a learned potential's guess (PET-MAD or PET-OMat) where that lies near the starting structure, and from the starting structure too where the guess goes far. A few collinear magnetic orders are tried wherever a moment survives, and the relaxation keeps the starting symmetry unless such an order lowers it. All this is at 0 K, for perfectly ordered crystals, without zero-point energy, spin–orbit coupling, a Hubbard U or long-range dispersion forces. VASP gives the energies, forces and stresses, and our own optimiser moves the atoms and the cell, with the stress corrected for the finite cutoff."}, "structure": {"cell": {"a": 7.007, "b": 9.972, "c": 6.452}, "sites": [["La", "4c", 0.0357, 0.25, 0.1439], ["La", "8d", 0.1672, 0.0655, 0.6688], ["Ni", "4c", 0.3792, 0.25, 0.9223]], "relaxed_in": "AM05", "starting_structure": "a calculated one from the Materials Project", "before_relaxation": {"space_group": "Pnma", "cell": {"a": 7.111, "b": 10.253, "c": 6.682}, "sites": [["La", "4c", 0.0423, 0.25, 0.1447], ["La", "8d", 0.1628, 0.0697, 0.6754], ["Ni", "4c", 0.3789, 0.25, 0.9331]]}}, "values": {"volume_Å3_per_atom": 28.17, "density_g_per_cm3": 7.01, "formation_energy_eV_per_atom": -0.155, "band_gap_eV": 0.0, "magnetic_order": "none"}, "notes_on_the_results": {"notes": ["Relaxed La₃Ni: space group Pnma, 16 atoms in the primitive cell, 28.17 Å³ per atom, 7.01 g/cm³", "Neighbours: La1 has 2 Ni at 2.80 and 3.01 Å (142° apart) and 12 La at 3.66 to 3.96 Å [1 more Ni at 3.81 Å]. La2 has 3 Ni (1 at 2.79, 1 at 2.88 and 1 at 3.54 Å, the nearest two 94° apart) and 11 La at 3.46 to 3.96 Å. Ni has 8 La (6 at 2.79 to 3.01 and 2 at 3.54 Å).", "Formation energy: −0.155 eV per atom, from double hcp La (space group P6_3/mmc) and ferromagnetic fcc Ni (space group Fm-3m).", "Magnetism: no moments. No lower state came from starting with parallel or opposed spins.", "Band gap (AM05): none, so it is a metal. The density of states at the Fermi level, averaged over about 0.1 eV, is 1.08 per eV per atom."]}, "run_times": {"this_calculation": ["VASP, AM05 single point, 12 runs (16 atoms): from 5.4 min (72 k-points, spin-polarised, light settings) to 16 min (96 k-points) on 32 vCPUs, summing to 91 min.", "The learned potential PET-OMat, finite-difference Hessian to precondition DFT's relaxation (16 atoms): 10 s on 4 vCPUs (AMD EPYC).", "VASP, AM05 relaxation (16 atoms, 54 k-points, 13 steps): 26 min on 32 vCPUs (Intel Xeon).", "VASP, AM05 single point with band energies (16 atoms, 96 k-points, bands at 72 k-points): 24 min on 32 vCPUs (AMD EPYC).", "Together these used 75 vCPU-hours."]}}